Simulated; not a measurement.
{"material": "amorphous SiO₂/largely crystalline HfO₂ with an oxide layer of 50% Ce and 50% Sn", "family": "dipole layers between amorphous silica and largely crystalline hafnia", "design": {"dopant": "Sn", "codopant": "Ce", "share": 50}, "added_cations_1e14_per_cm2": {"Ce": 3.63, "Sn": 3.63}, "method": "Learned potentials made this structure. NEP89 quenched the two films, and PET-MAD relaxed them, and then, with every mass set to 25 u, melted the middle of the stack at 5000 K, held it at 3200 K for 4.5 ps, cooled it to 1400 K in 9 ps and then to 100 K, and relaxed it. r²SCAN at 500 eV (PAW, Γ point, dipole correction) then relaxed it for up to 12 steps, towards 0.12 eV/Å. Atoms tagged 0 stayed where the potentials put them, and those tagged 2 moved as one body. The undoped stacks' and crystalline oxides' values were calculated beforehand in the DFT code, with the same PAW files. A threshold shift is the vacuum step of a blank, which is the same stack with a layer of HfO₂, less this stack's.", "check_against_measurements": "This method missed its check: for six elements, differences between mean shifts were 0.32 V off, where 0.25 was allowed and predicting no change gives 0.44. That supports a large change's direction, and not its size. The other quantities are unchecked. No measured shift was compared for Ce. No measured shift was compared for Sn.", "limits": "There is no silicon channel, gate metal or fixed charge, and the layer was put at the interface by hand. The potentials have no explicit long-range electrostatics. PET-MAD's energies favour large dipoles more than r²SCAN's do, so it probably exaggerates differences between layers. The slab's free faces can set its gap. The melt's height is fixed by an assumed volume for each oxide, which the added thickness mostly repeats.", "note": "This is one small glass. Its step scatters from glass to glass by 0.6 to 1.2 V, depending on the layer, so only the mean of many is a prediction. A state's shares are as the DFT code divides it among the atoms, and another division would give other shares.", "zero_of_the_shifts": "The blank only adds HfO₂ to HfO₂, which should shift nothing, yet its vacuum step lies 0.26 ± 0.05 V from that of the stack with no layer, for an unknown cause. So the zero of these shifts is unsure by about that much, and those from the blank were mostly more negative than the measured ones.", "threshold_shift_of_all_cells_V": {"mean": -0.331, "standard_error": 0.055, "cells": 119, "mean_from_the_stack_with_no_layer": -0.073}, "r2SCAN": {"vacuum_step_hafnia_less_silica_eV": -0.944, "slab_gap_eV": 1.091, "highest_filled_state_shares": {"O": 0.95, "Si": 0.0, "Hf": 0.04, "Ce": 0.0, "Sn": 0.0}, "lowest_empty_state_shares": {"O": 0.04, "Si": 0.0, "Hf": 0.0, "Ce": 0.95, "Sn": 0.0}, "threshold_shift_V": -0.696, "largest_force_left_eV_per_angstrom": 0.103, "dopants": {"Ce": {"effective_coordination_number": 4.91, "oxygen_bond_angstrom": 2.243, "share_of_its_oxygens_on_Si": 0.35, "share_of_its_oxygens_on_Hf": 0.57}, "Sn": {"effective_coordination_number": 5.03, "oxygen_bond_angstrom": 2.037, "share_of_its_oxygens_on_Si": 0.32, "share_of_its_oxygens_on_Hf": 0.58}}, "Si_O_Si_bridges": 43, "oxygens_on_one_Si": 10, "O_O_bonds": 0}, "HSE06_on_that_structure": {"vacuum_step_hafnia_less_silica_eV": -1.026, "slab_gap_eV": 2.496}, "structure_from_the_learned_potentials": {"cell_angstrom": [10.5, 10.5, 29.0], "elements": "O O Si O Si O Si O O O O Si O Si O O Si O O O O O O Si O O O O Si O O O Si Si Si O O Si O O Si O Si O O Si Si O O Si O Si Si O Si Si O O O O O O O O O O O Si O O Si Si O O Hf Hf O O O Hf Hf O O O O Hf Hf O Hf O Hf Hf O O O O O O O Hf Hf O O O O O O O O O Hf Hf O O O Hf Hf O O Hf O Hf O O O O Hf O Hf Hf O Hf Hf O O O O O Hf O Hf O O O O O O O O Ce Sn O Sn Sn Ce Ce O O O O O O Sn O O Ce O O", "tags": "000011001110110101010000001100001000010110110011101011110100011001001010111221221112122122212111212211112111122112121222212221112221122212121221111111111111111111111111", "positions_angstrom": [[2.664, 7.051, 7.254], [5.564, 3.476, 7.726], [6.219, 0.589, 6.756], [2.446, 10.055, 8.666], [4.465, 4.369, 11.534], [5.856, 0.129, 10.098], [6.163, 3.412, 6.225], [1.375, 8.033, 5.222], [8.632, 6.632, 13.477], [6.793, 7.041, 9.826], [1.203, 7.858, 9.776], [8.824, 4.387, 7.043], [5.573, 5.51, 11.29], [8.495, 2.12, 11.708], [7.292, 1.156, 7.868], [0.357, 5.722, 11.281], [5.41, 6.345, 5.732], [4.118, 7.058, 9.605], [6.736, 7.254, 5.422], [8.262, 9.957, 9.898], [0.376, 8.959, 7.473], [8.032, 5.595, 7.723], [9.531, 3.603, 8.284], [0.558, 3.048, 8.306], [3.46, 4.846, 8.304], [6.916, 9.828, 6.021], [5.05, 0.828, 12.834], [7.72, 1.984, 10.295], [0.179, 8.973, 5.875], [4.008, 6.889, 5.038], [3.392, 2.081, 8.326], [5.607, 4.732, 5.408], [5.804, 2.168, 13.308], [7.649, 8.38, 6.213], [3.836, 6.4, 8.181], [9.908, 4.815, 5.903], [5.872, 1.86, 5.759], [9.577, 9.985, 10.844], [5.21, 6.528, 7.33], [2.793, 3.761, 19.147], [0.369, 4.019, 11.288], [7.77, 8.082, 7.824], [5.399, 6.943, 10.613], [9.343, 6.832, 9.548], [9.162, 8.438, 5.576], [3.307, 0.58, 7.704], [7.955, 6.826, 8.765], [3.136, 5.107, 12.01], [9.587, 0.359, 17.96], [0.934, 4.253, 5.797], [7.404, 2.169, 12.922], [4.21, 3.451, 8.59], [7.245, 0.683, 9.461], [1.39, 7.32, 13.948], [1.097, 9.238, 8.894], [8.815, 5.699, 14.771], [0.987, 2.714, 5.176], [4.447, 3.436, 10.196], [1.383, 4.032, 7.327], [1.86, 5.415, 5.164], [4.829, 0.07, 7.452], [0.938, 3.316, 9.889], [7.436, 9.459, 13.104], [2.594, 0.757, 6.249], [7.766, 3.491, 6.244], [5.626, 10.451, 16.302], [0.278, 0.039, 5.368], [2.464, 6.873, 5.634], [9.05, 6.861, 15.914], [0.528, 1.597, 7.557], [10.482, 7.164, 10.613], [1.073, 1.298, 6.027], [5.682, 8.286, 17.945], [4.752, 1.706, 18.168], [7.607, 7.352, 17.31], [2.648, 8.654, 23.542], [1.178, 8.657, 22.148], [9.8, 3.202, 17.912], [9.149, 8.665, 21.941], [2.65, 1.652, 23.541], [9.852, 8.75, 19.62], [7.928, 8.618, 19.101], [5.417, 4.694, 18.134], [1.503, 10.405, 23.962], [5.093, 3.468, 12.717], [2.649, 5.15, 23.539], [0.066, 3.403, 22.426], [0.049, 3.293, 20.341], [7.903, 5.155, 23.526], [3.947, 6.902, 23.911], [5.312, 6.904, 22.436], [9.361, 1.779, 19.621], [3.946, 10.403, 23.916], [3.38, 3.218, 16.299], [1.904, 5.341, 16.297], [7.911, 9.14, 16.228], [9.149, 1.654, 21.944], [6.176, 6.88, 15.915], [1.181, 5.152, 22.143], [5.31, 10.404, 22.438], [5.98, 8.692, 19.821], [5.52, 2.337, 14.902], [10.391, 0.042, 20.342], [3.027, 6.61, 19.01], [3.895, 8.658, 21.955], [8.184, 5.875, 18.447], [0.446, 8.384, 18.03], [5.072, 3.313, 20.338], [1.721, 1.521, 18.141], [6.425, 8.655, 22.142], [5.313, 3.403, 22.435], [9.521, 5.012, 19.648], [7.208, 2.608, 16.935], [6.427, 1.652, 22.149], [3.054, 8.042, 16.485], [0.068, 6.904, 22.424], [1.533, 3.662, 17.466], [9.2, 6.907, 23.894], [6.756, 10.402, 23.96], [7.902, 8.655, 23.527], [9.153, 5.156, 21.94], [7.664, 0.504, 17.031], [1.502, 3.404, 23.962], [9.198, 10.407, 23.904], [3.899, 1.651, 21.955], [5.063, 10.348, 20.299], [1.701, 6.856, 17.649], [2.59, 0.259, 15.825], [7.904, 1.653, 23.531], [0.064, 10.407, 22.428], [3.947, 3.4, 23.911], [0.564, 0.698, 16.544], [6.435, 2.947, 18.825], [6.427, 5.155, 22.141], [6.758, 3.408, 23.957], [1.505, 6.901, 23.957], [5.396, 6.859, 20.341], [9.197, 3.406, 23.897], [4.199, 5.218, 19.714], [3.899, 5.15, 21.955], [4.987, 8.5, 15.983], [1.181, 1.655, 22.146], [6.758, 6.906, 23.955], [4.081, 5.539, 14.591], [0.674, 2.539, 15.889], [8.022, 3.467, 19.87], [9.404, 0.728, 11.899], [9.888, 8.484, 11.547], [0.298, 10.274, 9.854], [1.964, 5.199, 13.858], [2.252, 8.903, 14.777], [1.155, 3.619, 12.622], [9.069, 3.187, 15.98], [4.203, 1.404, 16.2], [8.999, 8.649, 14.196], [3.311, 1.699, 19.74], [9.35, 3.471, 11.576], [7.654, 4.615, 15.242], [4.149, 8.972, 14.223], [0.611, 5.303, 18.415], [10.226, 6.908, 20.324], [8.982, 1.197, 15.616], [5.888, 9.831, 11.937], [7.436, 1.084, 19.026], [0.406, 9.69, 15.074], [5.279, 4.631, 15.8], [10.044, 4.63, 14.81], [5.162, 8.086, 11.701]]}, "structure_after_r2SCAN": {"cell_angstrom": [10.5, 10.5, 29.0], "elements": "O O Si O Si O Si O O O O Si O Si O O Si O O O O O O Si O O O O Si O O O Si Si Si O O Si O O Si O Si O O Si Si O O Si O Si Si O Si Si O O O O O O O O O O O Si O O Si Si O O Hf Hf O O O Hf Hf O O O O Hf Hf O Hf O Hf Hf O O O O O O O Hf Hf O O O O O O O O O Hf Hf O O O Hf Hf O O Hf O Hf O O O O Hf O Hf Hf O Hf Hf O O O O O Hf O Hf O O O O O O O O Ce Sn O Sn Sn Ce Ce O O O O O O Sn O O Ce O O", "tags": "000011001110110101010000001100001000010110110011101011110100011001001010111221221112122122212111212211112111122112121222212221112221122212121221111111111111111111111111", "positions_angstrom": [[2.664, 7.051, 7.254], [5.564, 3.476, 7.726], [6.219, 0.589, 6.756], [2.446, 10.055, 8.666], [4.538, 4.416, 11.446], [5.904, 0.102, 10.207], [6.163, 3.412, 6.225], [1.375, 8.033, 5.222], [8.756, 6.756, 13.214], [6.879, 7.127, 9.842], [1.235, 7.856, 9.766], [8.824, 4.387, 7.043], [5.693, 5.476, 11.121], [8.557, 2.094, 11.647], [7.292, 1.156, 7.868], [0.411, 5.706, 11.266], [5.41, 6.345, 5.732], [4.156, 7.086, 9.58], [6.736, 7.254, 5.422], [8.304, 9.938, 9.796], [0.376, 8.959, 7.473], [8.032, 5.595, 7.723], [9.531, 3.603, 8.284], [0.558, 3.048, 8.306], [3.46, 4.846, 8.304], [6.916, 9.828, 6.021], [4.996, 1.043, 12.689], [7.807, 1.964, 10.232], [0.179, 8.973, 5.875], [4.008, 6.889, 5.038], [3.392, 2.081, 8.326], [5.607, 4.732, 5.408], [5.863, 2.284, 13.194], [7.649, 8.38, 6.213], [3.836, 6.4, 8.181], [9.908, 4.815, 5.903], [5.872, 1.86, 5.759], [9.577, 9.971, 10.766], [5.21, 6.528, 7.33], [3.043, 3.847, 18.892], [0.465, 3.998, 11.264], [7.77, 8.082, 7.824], [5.462, 6.954, 10.554], [9.408, 6.787, 9.5], [9.162, 8.438, 5.576], [3.307, 0.58, 7.704], [7.995, 6.831, 8.757], [3.233, 5.245, 11.83], [9.806, 0.498, 17.675], [0.934, 4.253, 5.797], [7.446, 2.238, 12.819], [4.21, 3.451, 8.59], [7.239, 0.649, 9.466], [1.588, 7.507, 13.633], [1.108, 9.233, 8.884], [8.96, 5.817, 14.494], [0.987, 2.714, 5.176], [4.475, 3.391, 10.193], [1.383, 4.032, 7.327], [1.86, 5.415, 5.164], [4.829, 0.07, 7.452], [0.991, 3.302, 9.861], [7.34, 9.514, 13.151], [2.594, 0.757, 6.249], [7.766, 3.491, 6.244], [5.8, 10.537, 16.078], [0.278, 0.039, 5.368], [2.464, 6.873, 5.634], [9.228, 6.983, 15.63], [0.528, 1.597, 7.557], [10.514, 7.144, 10.588], [1.073, 1.298, 6.027], [5.868, 8.37, 17.655], [4.995, 1.845, 17.907], [7.814, 7.454, 17.062], [2.922, 8.752, 23.25], [1.452, 8.755, 21.856], [10.046, 3.364, 17.637], [9.423, 8.763, 21.649], [2.924, 1.75, 23.249], [10.063, 8.84, 19.366], [8.126, 8.707, 18.848], [5.666, 4.807, 17.842], [1.776, 10.504, 23.67], [5.124, 3.639, 12.747], [2.923, 5.248, 23.247], [0.34, 3.502, 22.134], [0.323, 3.376, 20.04], [8.177, 5.254, 23.234], [4.221, 7.001, 23.62], [5.586, 7.003, 22.144], [9.609, 1.876, 19.371], [4.22, 10.501, 23.625], [3.564, 3.339, 16.053], [2.054, 5.458, 16.014], [8.147, 9.258, 16.018], [9.423, 1.753, 21.652], [6.404, 6.998, 15.627], [1.455, 5.251, 21.851], [5.584, 10.502, 22.146], [6.177, 8.79, 19.532], [5.732, 2.418, 14.801], [10.647, 0.132, 20.05], [3.33, 6.706, 18.629], [4.169, 8.756, 21.664], [8.46, 5.977, 18.153], [0.651, 8.48, 17.766], [5.328, 3.418, 20.053], [1.958, 1.624, 17.836], [6.698, 8.754, 21.85], [5.587, 3.502, 22.144], [9.779, 5.114, 19.38], [7.484, 2.738, 16.691], [6.701, 1.751, 21.857], [3.261, 8.171, 16.138], [0.342, 7.003, 22.132], [1.75, 3.768, 17.22], [9.474, 7.006, 23.602], [7.03, 10.5, 23.668], [8.176, 8.754, 23.236], [9.426, 5.255, 21.649], [7.884, 0.641, 16.774], [1.776, 3.503, 23.67], [9.472, 10.505, 23.612], [4.172, 1.749, 21.663], [5.287, 10.467, 19.999], [1.919, 6.973, 17.361], [2.776, 0.378, 15.539], [8.178, 1.752, 23.24], [0.338, 10.505, 22.137], [4.221, 3.498, 23.62], [0.754, 0.833, 16.242], [6.701, 3.075, 18.561], [6.701, 5.254, 21.85], [7.031, 3.506, 23.665], [1.779, 7.0, 23.665], [5.651, 6.942, 20.05], [9.471, 3.504, 23.605], [4.454, 5.324, 19.425], [4.172, 5.249, 21.663], [5.209, 8.601, 15.704], [1.454, 1.754, 21.855], [7.032, 7.004, 23.663], [4.228, 5.802, 14.428], [0.878, 2.686, 15.608], [8.286, 3.574, 19.611], [9.392, 0.658, 11.884], [9.89, 8.484, 11.476], [0.332, 10.287, 9.841], [2.088, 5.35, 13.67], [2.444, 9.068, 14.469], [1.354, 3.633, 12.534], [9.288, 3.319, 15.722], [4.374, 1.51, 15.999], [9.096, 8.788, 13.991], [3.551, 1.802, 19.478], [9.473, 3.407, 11.584], [7.827, 4.725, 14.985], [4.377, 9.197, 13.894], [0.908, 5.421, 18.197], [10.478, 7.009, 20.044], [9.193, 1.323, 15.33], [5.68, 9.822, 12.094], [7.661, 1.198, 18.758], [0.584, 9.819, 14.798], [5.447, 4.77, 15.512], [10.21, 4.777, 14.524], [5.188, 8.022, 11.694]]}, "run_times": ["melt and quench of 2 cells with the learned potential PET-MAD, 64 runs (168 atoms): 2,200 to 5,643 s each on 4 vCPUs (AMD EPYC, Intel Xeon).", "r²SCAN relaxation, 127 runs (168 atoms): 482 to 7,716 s each on 16 vCPUs (AMD EPYC, Intel Xeon).", "HSE06 single point, 4 runs (168 atoms): 494 to 1,278 s each on 16 vCPUs (AMD EPYC, Intel Xeon)."]}